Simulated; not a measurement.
{"formula": "Li10B14O25Cl2", "space_group": "F23", "property": "electronic permittivity and Born charges", "method": {"name": "HSE06 perturbation theory, with the ions held, on the structure from r²SCAN", "program": "dft", "known_error": "In our tests of HSE06 on 19 crystals without moments, the electronic permittivity was typically 2% from the measured one, and at worst 35% too low."}, "notes": ["The indices and the reflectance, at normal incidence, hold well below the gap and above the vibrations, and the polarisability is by Clausius and Mossotti's relation.", "Tensors have x along a and y in the plane of a and b, and a Born tensor is that of the atom at its site's listed position, with a row for each direction of the field. An element's sites are numbered in the structure's order.", "The structure's stability wasn't tested in HSE06.", "The remaining notes are on the crystal's structure and ground state.", "The gap in r²SCAN is typically 20 to 30% too narrow, by our tests."], "values": {"electronic_permittivity": 2.66, "refractive_index": 1.63, "principal_refractive_indices": [1.631, 1.631, 1.631], "birefringence": 0.0, "reflectance_below_the_gap": 0.057, "electronic_polarisability_Å3_per_formula_unit": 37.6, "electronic_permittivity_tensor": [[2.66, 0, 0], [0, 2.66, 0], [0, 0, 2.66]], "born_charges_e": [{"site": "Li1", "mean": 1.07, "tensor": [[1.07, 0.09, 0.07], [0.07, 1.07, 0.09], [0.09, 0.07, 1.07]]}, {"site": "Li2", "mean": 1.15, "tensor": [[1.13, 0, 0], [0, 1.17, 0.05], [0, 0.08, 1.15]]}, {"site": "B1", "mean": 2.36, "tensor": [[2.36, -0.08, 0.13], [0.13, 2.36, -0.08], [-0.08, 0.13, 2.36]]}, {"site": "B2", "mean": 2.15, "tensor": [[2.15, -0.39, -0.75], [-0.75, 2.15, -0.39], [-0.39, -0.75, 2.15]]}, {"site": "B3", "mean": 2.45, "tensor": [[2.91, 0, 0], [0, 2.29, -0.02], [0, -0.48, 2.15]]}, {"site": "O1", "mean": -1.96}, {"site": "O2", "mean": -1.65, "tensor": [[-1.97, 0.41, -0.66], [0.49, -1.55, 0.23], [-0.61, 0.21, -1.43]]}, {"site": "O3", "mean": -1.67, "tensor": [[-2.09, 0.46, -0.25], [0.33, -1.35, 0.08], [-0.19, 0.05, -1.58]]}, {"site": "Cl1", "mean": -1.05}, {"site": "Cl2", "mean": -1.01}]}, "structure": {"cell": {"a": 12.093}, "sites": [["Li", "16e", 0.1153, 0.1153, 0.1153], ["Li", "24f", 0.2929, 0, 0], ["B", "16e", 0.3309, 0.3309, 0.3309], ["B", "16e", 0.8507, 0.8507, 0.8507], ["B", "24g", 0.5007, 0.25, 0.25], ["O", "4c", 0.25, 0.25, 0.25], ["O", "48h", 0.0677, 0.1507, 0.7719], ["O", "48h", 0.0702, 0.2316, 0.3477], ["Cl", "4a", 0, 0, 0], ["Cl", "4b", 0.5, 0.5, 0.5]], "relaxed_in": "r²SCAN", "starting_structure": "a calculated one from the Materials Project"}, "ground_state": {"method": "r²SCAN", "program": "dft", "energy_above_hull_meV_per_atom": 0, "magnetic_order": "none"}, "run_times": {"this_property": ["HSE06 single point (51 atoms, 2×2×2 k-mesh): 18 s on 16 vCPUs (Intel Xeon).", "HSE06 DFPT permittivity and Born charges with their ground state (51 atoms, 2×2×2 k-mesh, further k-points of its own for the field's response): 2.6 min on 16 vCPUs (Intel Xeon).", "Together these used 47 vCPU-minutes."]}}